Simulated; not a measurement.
{"formula": "Ca4LaO(BO3)3", "space_group": "Cm", "property": "point defect", "of": {"defect": "O vacancy", "site": ["O", "2a", 0.1734, 0, 0.0818]}, "method": {"name": "DD-RSH-CAM supercell at one k-point, with the atoms held where r²SCAN left them after a search in PBEsol, and corrected for its size", "program": "VASP 6.6.1, with our DFT code for the band gap and the permittivities, and pydefect 0.10.1 for the correction", "known_error": "Seven anion vacancies' levels were 0.2 eV from measured ones on average."}, "notes": ["A charge more negative than −2 would be unusual for this defect, and isn't counted.", "The remaining notes are on the crystal's structure and ground state.", "The gap in r²SCAN is typically 20 to 30% too narrow, by our tests."], "caution": "Some of these results are doubtful; see the notes after them.", "structure": {"cell": {"a": 8.147, "b": 16.047, "c": 3.628, "beta": 101.4}, "sites": [["Ca", "4b", 0, 0.1144, 0], ["Ca", "4b", 0.1287, 0.3186, 0.3381], ["La", "2a", 0.3532, 0, 0.6652], ["B", "2a", 0.7412, 0, 0.3764], ["B", "4b", 0.3128, 0.1958, 0.7578], ["O", "2a", 0.1734, 0, 0.0818], ["O", "2a", 0.5683, 0, 0.279], ["O", "4b", 0.1601, 0.1687, 0.5588], ["O", "4b", 0.322, 0.2707, 0.9453], ["O", "4b", 0.326, 0.4252, 0.4247], ["O", "4b", 0.4554, 0.1485, 0.7631]], "relaxed_in": "r²SCAN", "starting_structure": "a measured one from the Crystallography Open Database"}, "values": {"host_band_gap_eV": 8.05, "stable_charges": [2, 1, 0, -1, -2], "further_charges_may_be_stable": true, "transition_levels": [{"charges": "+2/+1", "above_valence_band_eV": 4.24, "below_conduction_band_eV": 3.82}, {"charges": "+1/0", "above_valence_band_eV": 5.94, "below_conduction_band_eV": 2.11}, {"charges": "0/-1", "above_valence_band_eV": 7.01, "below_conduction_band_eV": 1.04}, {"charges": "-1/-2", "above_valence_band_eV": 7.59, "below_conduction_band_eV": 0.47}]}, "ground_state": {"method": "r²SCAN", "program": "our DFT code", "energy_above_hull_meV_per_atom": 1, "magnetic_order": "none"}, "notes_on_the_results": {"notes": ["Charges from +2 to −4 were calculated, in a supercell of 72 atoms whose images lie 9.8 Å apart. There, at one mean-value k-point, away from Γ, VASP relaxed 18 defect structures with PBEsol, and then, with r²SCAN, the best at each charge that the defect held. A relaxation stops, often at its first step in the second functional, once it is predicted to gain under 4 meV more in the first or 8 meV in the second, and that gain is counted. One that runs out of steps may have up to 50 meV left. The size correction (after Kumagai and Oba) uses a static permittivity of 8.8 to 14.7 by axis. Of three sites it is on the one that is lowest at a charge of +2, by 0.54 and 0.65 eV in PBEsol. Its other charges were started only there, and on another site its levels may differ. Of the six sites that O has, only three were calculated.", "VASP then ran DD-RSH-CAM on seven of the defect's structures and on the perfect cell, with the atoms held. Those are the states that were stable in r²SCAN or might become so, and the hybrid hasn't tested any other charge. The valence-band top is the perfect cell's highest level, moved by r²SCAN's step from its k-point to the true top, and the gap of 8.1 eV is DD-RSH-CAM's by our DFT code. DD-RSH-CAM's share of exact exchange falls from 100% at short range to 33% at long range, which is the inverse of the crystal's electronic permittivity, and is half way between at 0.3 Å.", "As the Fermi level rises through the gap, the defect's charge seems to go from +2 to +1, then 0, then −1, then −2, then −3. (+2/+1) lies 4.24 eV above the valence-band top and 3.82 eV below the conduction-band bottom. (+1/0) lies 5.94 eV above the valence-band top and 2.11 eV below the conduction-band bottom. (0/−1) lies 7.01 eV above the valence-band top and 1.04 eV below the conduction-band bottom. (−1/−2) lies 7.59 eV above the valence-band top and 0.47 eV below the conduction-band bottom. (−2/−3) isn't settled, and came out 7.94 eV above the valence-band top and 0.12 eV below the conduction-band bottom.", "Counting from the valence-band top, the study from r²SCAN's energies, in HSE06's gap of 6.1 eV, has (+2/+1) at 2.89 eV; (+1/0) at 4.57 eV; (0/−1) at 5.39 eV; (−1/−2) at 5.84 eV. That puts (+2/+1) 3.17 eV, (+1/0) 1.48 eV, (0/−1) 0.67 eV and (−1/−2) 0.22 eV below HSE06's conduction-band bottom.", "At a charge of +2, its 2 nearest Ca (at first 2.30 Å away) move about 0.25 Å outwards, and its 2 nearest La (at first 2.31 Å away) move about 0.15 Å outwards. At a charge of +1, with one unpaired electron and 66% of the atoms' spin on two La and one Ca, its 2 nearest Ca (at first 2.30 Å away) move about 0.1 Å outwards, and its 2 nearest La (at first 2.31 Å away) move about 0.1 Å outwards. At a charge of 0, its 2 nearest Ca (at first 2.30 Å away) move by under 0.05 Å on average, and its 2 nearest La (at first 2.31 Å away) move about 0.05 Å outwards. At a charge of −1, with one unpaired electron and 72% of the atoms' spin on two La, its 2 nearest Ca (at first 2.30 Å away) move by under 0.05 Å on average, and its 2 nearest La (at first 2.31 Å away) move about 0.05 Å inwards. At a charge of −2, its 2 nearest Ca (at first 2.30 Å away) move about 0.05 Å inwards, and its 2 nearest La (at first 2.31 Å away) move by under 0.05 Å on average.", "At a charge of +2, DD-RSH-CAM leaves a force of 1.1 eV/Å, net of any in the perfect cell, on an atom, so that state might gain up to some tenths of an eV by relaxing.", "Much of the conduction-band bottom lies on La, whose 4f levels r²SCAN misplaces, so the defect's levels are less sure than usual. That near the conduction-band bottom, and at so high a charge, (−2/−3) may not lie in the gap at all, given the error of the correction for the cell's size. At a charge of −3 the defect has more electrons than its kind usually holds. The extra electrons may be trapped on the host's atoms beside it, and no run shows whether they would be lower if trapped far away.", "In the study in r²SCAN, the last electron at a charge of −1 and −2 is bound hardly more deeply, if at all, than one that traps itself in the perfect crystal, which gains 0.71 eV with its self-interaction avoided. So it may belong or pass to the host, and those charges may not be stable. In our tests on nine oxides of Zn, Cd or main-group metals, DD-RSH-CAM's gap was always wider than the measured one, by 0.7 eV on average. So this gap may be too wide, and levels may lie nearer one edge or both than is given."]}, "run_times": {"this_property": ["Our DFT code, r²SCAN DFPT permittivity and Born charges with their ground state (18 atoms, 48 k-points, further k-points of its own for the field's response): 12 s on 16 vCPUs (AMD EPYC).", "Our DFT code, RPA@r²SCAN dielectric matrix at one q-point with its ground state (18 atoms, 3 k-points, 970 empty bands, 150 eV screening cutoff): 27 s on 16 vCPUs (AMD EPYC).", "Our DFT code, DD-RSH-CAM single point (18 atoms, 24 k-points): 61 s on 16 vCPUs (AMD EPYC).", "Our DFT code, r²SCAN single point (18 atoms, 48 k-points): 15 s on 4 vCPUs (AMD EPYC).", "Our DFT code, HSE06 single point (18 atoms, 24 k-points): 41 s on 16 vCPUs (AMD EPYC).", "Our DFT code, r²SCAN single point with band energies (18 atoms, 81 k-points, bands at 4 k-points): 18 s on 4 vCPUs (AMD EPYC).", "Our DFT code, r²SCAN DFPT Γ-point phonons, permittivity and Born charges with their ground state (18 atoms, 48 k-points, further k-points of its own for the field's response): 48 s on 16 vCPUs (AMD EPYC).", "pydefect, finite-size charge corrections, 28 runs: 2 to 4 s each on 4 vCPUs, summing to 65 s.", "Its runs, timed or not, include those on the perfect crystal, and the semilocal search for the defect's structures."]}}